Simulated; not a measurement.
{"formula": "Fe6GeSi", "space_group": "P4/mmm", "property": "surface energy and work function", "of": {"face": "(1 0 1)", "terminations": ["2 Fe, with 2 Fe at 0.82 Å and GeSi at 1.64 Å beneath it as cut", "2 Fe, with GeSi at 0.82 Å beneath it as cut"]}, "method": {"name": "r²SCAN on a slab", "program": "dft", "known_error": "In our r²SCAN tests on four faces of Fe and Ni, work functions were 0.25 to 1.0 eV too low, and Fe's mean surface energy matched measurement; other magnets' are untested."}, "notes": ["The slab was started in the crystal's magnetic order, and no other was tried at the face.", "The surface stress is rough: in our test on one face of a metal, it went from 0.8 to 1.9 N/m with the mesh and the thickness.", "The moments are sizes, for each element's outermost atoms, however deep those lie. Each is within a sphere whose radius is about 0.4 of its atom's shortest bond, so a change in that bond at the face changes the value by that alone.", "The slab's two sides differ, so its energy and stress are their means, and any pair of numbers is in the order of the terminations.", "The slab is bare and stoichiometric. A learned potential (PET-OMat) chose its cut and starting positions, from which r²SCAN relaxed it, with its middle held. A reconstruction may have been missed, and no other thickness was tried.", "The remaining notes are on the crystal's structure and ground state.", "r²SCAN puts the magnetic metals Cr, Fe and Co too low in energy beside many of their compounds, so one that has been made can seem unstable, most of all where that element is among its competing phases.", "r²SCAN can give a metal moments that are too large, or that the real one lacks, and can choose the wrong order."], "caution": "The crystal's structure or ground state is in some doubt; see the notes after the results.", "values": {"mean_surface_energy_J_per_m2": 2.21, "work_function_eV": [4.15, 3.84], "mean_tensile_surface_stress_averaged_over_directions_N_per_m": 1.2, "outer_atoms_move_out_from_slab_middle_A": [{"Fe": -0.16}, {"Fe": {"least": -0.28, "greatest": -0.11}}], "moment_within_spheres_of_topmost_atoms_μB": [{"Fe": 2.88}, {"Fe": 2.71}], "their_moment_within_spheres_in_the_crystal_μB": [{"Fe": 2.7}, {"Fe": 2.38}]}, "structure": {"cell": {"a": 4.167, "c": 5.363}, "sites": [["Fe", "1a", 0, 0, 0], ["Fe", "1d", 0.5, 0.5, 0.5], ["Fe", "4i", 0, 0.5, 0.2419], ["Ge", "1b", 0, 0, 0.5], ["Si", "1c", 0.5, 0.5, 0]], "relaxed_in": "r²SCAN", "starting_structure": "a calculated one from the Open Quantum Materials Database", "slab": {"atoms": 32, "thickness_A": 13.2, "surface_cell": {"a": 4.17, "b": 6.79, "gamma": 90.0}}}, "ground_state": {"method": "r²SCAN", "program": "dft", "energy_above_hull_meV_per_atom": 40, "magnetic_order": "ferromagnetic"}, "notes_on_the_results": {"notes": ["The cut breaks 35.3 Fe–Fe (2.45 to 2.77 Å), 17.7 Fe–Ge (2.50 to 2.95 Å) and 10.6 Fe–Si (2.45 to 2.68 Å) bonds per nm², for the two new faces together.", "Another cut of this face gives 2.12 J/m², as the mean of its two sides.", "Another cut of this face gives 2.23 J/m².", "The remaining notes are on the crystal's structure and ground state.", "Another structure of this formula, one built by analogy with a form of Ni₆GeSi, in space group P4/mmm too but with its atoms arranged differently, lies 32 meV per atom below the crystal."]}, "run_times": {"this_property": ["The learned potential PET-OMat, first guess at the structure, which DFT may not use (8 atoms): 8 s on 4 vCPUs (Intel Xeon).", "The learned potential PET-OMat, screening and relaxations of candidate slabs, 4 runs (at most 96 atoms): from 20 s (1 face) to 1.7 min (13 faces) on 16 vCPUs (Intel Xeon), summing to 3.2 min.", "r²SCAN relaxation in a fixed cell, 6 runs (spin-polarised, cell with vacuum): from 21 s (16 atoms, 81 k-points, 4 steps) to 6.6 min (64 atoms, 30 k-points, 8 steps) on 16 vCPUs, summing to 15 min.", "r²SCAN single point, 11 runs (spin-polarised): from 14 s (8 atoms, 13×13×13 k-mesh) to 3.6 min (64 atoms, 56 k-points, cell with vacuum) on 16 vCPUs, summing to 16 min.", "Together these used 9.1 vCPU-hours.", "These runs were for 6 cuts of its faces together."]}}